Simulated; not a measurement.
{"formula": "CrTe5", "space_group": "P2/m", "property": "band gap", "method": {"name": "HSE06, without phonons or spin–orbit coupling", "program": "dft", "known_error": "In our tests HSE06 left no gap in two magnets that are measured to have one of about 1 eV or more."}, "notes": ["The calculation keeps the crystal's symmetry, so it could miss a gap that needs orbitals or charges to order, or atoms to pair.", "The remaining notes are on the crystal's structure and ground state.", "r²SCAN+rVV10 can give a metal moments that are too large, or that the real one lacks, and can choose the wrong order."], "caution": "The crystal's structure or ground state is in some doubt; see the notes after the results.", "structure": {"cell": {"a": 5.878, "b": 4.054, "c": 7.363, "beta": 93.38}, "sites": [["Cr", "1a", 0, 0, 0], ["Te", "1f", 0, 0.5, 0.5], ["Te", "2m", 0.2769, 0, 0.3084], ["Te", "2n", 0.2667, 0.5, 0.8703]], "relaxed_in": "r²SCAN+rVV10", "starting_structure": "a calculated one from the Alexandria database"}, "values": {"band_gap_eV": 0.0}, "ground_state": {"method": "r²SCAN+rVV10", "program": "dft", "energy_above_hull_meV_per_atom": 50, "band_gap_eV": 0.0, "band_gap_with_spin_orbit_eV": 0.0, "magnetic_order": "antiferromagnetic"}, "notes_on_the_results": {"notes": ["The remaining notes are on the crystal's structure and ground state.", "In its magnetic order, a distortion shifts atoms by up to 0.01 Å, which is averaged out in the structure that is given."]}, "run_times": {"this_property": ["HSE06 single point with band energies, 2 runs (24 atoms, 18 k-points, bands at 14 k-points, spin-polarised): 13 to 27 min each on 32 vCPUs.", "PBEsol+U single point, 6 runs (24 atoms, 6 k-points, spin-polarised): 13 to 18 s each on 4 vCPUs, summing to 94 s.", "PBEsol+U search for the lowest filling of the orbitals (24 atoms, 6 k-points, spin-polarised, light settings): 17 s on 4 vCPUs (Intel Xeon 6975P-C).", "Together these used 22 vCPU-hours."]}}